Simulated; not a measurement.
{"reaction": "[GaCl]2 → 2 GaCl", "what": "Splitting the dimer of gallium monochloride, in the gas", "about": "Each species is calculated as one uncharged molecule in vacuum, in its lowest form found, whatever its form in a real solid, liquid or vapour. Molecules are chosen to fill series, and some have never been made.", "series": ["Splitting the dimer of MCl, in the gas", "Splitting the dimer of GaZ, in the gas"], "method": {"program": "The DFT code, in Gaussian basis sets, with all electrons and scalar relativity (X2C).", "structures": "Shapes, conformers and spins were searched with the learned potential OrbMol-v2. The lowest few of each spin were then relaxed in PBE0-D3(BJ), which also gave the harmonic vibrations. That used x2c-TZVPPall on C and H, and the energies' basis on other atoms.", "energies": "Single points on those structures, each with a search for lower electronic states, in x2c-TZVPPall (quadruple zeta from K on) with added diffuse functions, and with no counterpoise correction. Open shells are unrestricted, and so is a singlet where that lowers it. Each species has the spin that is lowest in ωB97M-V, which is the main method. ωB97M(2) is a double hybrid.", "CCSD(T)": "On restricted Hartree–Fock orbitals, in x2c-TZVPPall, plus MP2's change on going to x2c-QZVPPall with added diffuse functions. Hf to Hg instead have cc-pwCVTZ-PP and cc-pwCVQZ-PP, with core potentials. The valence is correlated, with any shells just under it, and the rest is frozen. It isn't extrapolated to a complete basis.", "thermal_terms": "An ideal gas at 1 bar, of rigid rotors with PBE0-D3(BJ)'s unscaled harmonic vibrations. The entropy of modes under about 100 cm⁻¹ is damped by Grimme's formula. Only one conformer counts, so entropies and free energies of floppy molecules are rough. All the methods share these terms, and the spin–orbit shift.", "charges_and_bond_orders": "Intrinsic charges and spin populations come from the DFT code's own form of intrinsic atomic orbitals, and bond orders are Wiberg–Mayer indices in similar orbitals.", "spin_orbit_coupling": "Only degenerate radicals' first-order lowering is counted, from their PBE0 orbitals, or for a free atom from the DFT code's built-in PBE atom."}, "check_against_measurements": "On 20 measured enthalpies of splitting dimers (halides of Li, Na, K, Al, Ga, In, Sn and Fe, and Al2Me6), ωB97M-V is off by a mean of 5 kJ/mol (3.1%), and passes the marks that were set beforehand. Its changes between like molecules are 14% off, and 28 of the 28 clear ones have the right sign. The other methods' mean errors are PBE0-D3(BJ) 3.7%, r²SCAN-D4 3.7%, ωB97M(2) 2.9%, CCSD(T) 1.5% on 12. CCSD(T)'s leaves out 2 cases with a free Cu atom or opposed spins, withheld by a rule made after this check showed that such values can be far off.", "check_of_the_search": "Of 139 random reactions that were searched again, with 2.5 times the effort and other random starts, 0 of 263 species and 2 of 32 saddles came out over 4 kJ/mol lower. The largest fall in a barrier was 41 kJ/mol (13%). The reaction enthalpies moved by a mean of 0.1 kJ/mol (0.04%). That leaves out 1 whose repeat hadn't ended.", "products_less_reactants": {"enthalpy_at_298_K_kJ_per_mol": {"ωB97M-V": 59.3, "PBE0-D3(BJ)": 64.5, "r²SCAN-D4": 63.3, "ωB97M(2)": 56.8, "CCSD(T)": 56.4}, "agreement": "The 5 values agree on its sign. They span 8 kJ/mol, or 14% of ωB97M-V's.", "its_parts_kJ_per_mol": {"ωB97M-V electronic energy": 61.4, "spin–orbit shift": 0.0, "PBE0-D3(BJ) zero-point energy": -1.3, "heating to 298 K": -0.9}, "PBE0-D3(BJ)_entropy_at_298_K_J_per_mol_K": 127, "ωB97M-V_Gibbs_energy_at_1_bar_kJ_per_mol": {"298 K": 21, "500 K": -6, "700 K": -32}, "D3(BJ)_dispersion's_part_of_PBE0's_value_kJ_per_mol": 8.4}, "ceilings_on_the_rate": {"method": "A rough ceiling, as no path was searched: the equilibrium constant, times the rate at which the two products would rejoin if every collision of hard spheres 5 Å across did so, and at most kT/h. A barrier to rejoining, a change of spin or the need to line up makes the real rate lower, perhaps by powers of ten. It's the forward rate alone, in the high-pressure limit, so a small molecule at a reactor's pressure can be far slower, and a surface far faster. The rates aren't checked against measurements, and an error of 10 kJ/mol changes one 8-fold at 300 °C. The methods share their entropies, whose error can be tenfold too, and isn't in the spread.", "200 °C": {"log10_of_the_rate_per_s": {"ωB97M-V": 9.6, "PBE0-D3(BJ)": 9.0, "r²SCAN-D4": 9.2, "ωB97M(2)": 9.9, "CCSD(T)": 9.9}, "spread_across_methods_in_powers_of_ten": 0.9, "in_ωB97M-V": {"set_by": "the products' parting", "ΔH_kJ_per_mol": 58, "log10_of_the_prefactor_of_exp(−ΔH/RT)_per_s": 16.0}}, "300 °C": {"log10_of_the_rate_per_s": {"ωB97M-V": 10.8, "PBE0-D3(BJ)": 10.3, "r²SCAN-D4": 10.4, "ωB97M(2)": 11.0, "CCSD(T)": 11.0}, "spread_across_methods_in_powers_of_ten": 0.7, "in_ωB97M-V": {"set_by": "the products' parting", "ΔH_kJ_per_mol": 57, "log10_of_the_prefactor_of_exp(−ΔH/RT)_per_s": 16.0}}, "400 °C": {"log10_of_the_rate_per_s": {"ωB97M-V": 11.6, "PBE0-D3(BJ)": 11.2, "r²SCAN-D4": 11.2, "ωB97M(2)": 11.8, "CCSD(T)": 11.8}, "spread_across_methods_in_powers_of_ten": 0.6, "in_ωB97M-V": {"set_by": "the products' parting", "ΔH_kJ_per_mol": 56, "log10_of_the_prefactor_of_exp(−ΔH/RT)_per_s": 15.9}}}, "species": [{"species": "[GaCl]2", "name": "gallium monochloride dimer", "formula": "Cl2Ga2", "spin": "singlet", "starts_relaxed": {"by the learned potential": 48, "by DFT, until clearly higher": 4}, "in_PBE0-D3(BJ)": {"bonds_to_the_centre": [{"ligand": "Cl", "count": 2, "binds": "bridging", "distances_Å": {"Ga–Cl": [2.507, 2.507]}, "sum_of_those_bonds'_orders": 1.12, "ligand's_intrinsic_charge_e": -0.34}], "angles_degrees": {"Cl–Ga–Cl": [86]}, "distance_between_the_centres_Å": 3.657, "bond_order_between_the_centres": 0.05, "centre's_charge_e": {"intrinsic": 0.34, "Bader": 0.7}, "dipole_moment_D": 0.01, "highest_filled_level_eV": -6.9, "orbital_gap_eV": 5.21, "zero_point_energy_kJ_per_mol": 5.6, "entropy_at_298_K_J_per_mol_K": 354, "strongest_harmonic_infrared_bands_[cm⁻¹,km/mol]": [[215, 69], [229, 165]], "atoms_Å": "Ga 0.000 0.000 0.000; Cl -0.977 2.302 0.173; Ga -3.285 1.543 -0.444; Cl -2.309 -0.761 -0.610"}}, {"species": "GaCl", "name": "gallium monochloride", "formula": "ClGa", "spin": "singlet", "spins_tried": ["singlet", "triplet"], "starts_relaxed": {"by the learned potential": 14, "by DFT, until clearly higher": 2}, "in_PBE0-D3(BJ)": {"bonds_to_the_centre": [{"ligand": "Cl", "count": 1, "distances_Å": {"Ga–Cl": 2.215}, "bond_order": 1.07, "relaxed_force_constant_N_per_m": 175, "ligand's_intrinsic_charge_e": -0.38}], "centre's_charge_e": {"intrinsic": 0.38, "Bader": 0.66}, "dipole_moment_D": 2.53, "highest_filled_level_eV": -7.59, "orbital_gap_eV": 5.9, "zero_point_energy_kJ_per_mol": 2.1, "entropy_at_298_K_J_per_mol_K": 240, "strongest_harmonic_infrared_bands_[cm⁻¹,km/mol]": [[355, 96]], "atoms_Å": "Ga 0.000 0.000 0.000; Cl -0.992 1.122 1.631"}}], "notes_on_the_results": {"remarks": ["The dimer is bridged by 2 Cl."]}, "run_times": ["search over shapes, conformers and spins, with the learned potential OrbMol-v2, 2 runs (2 to 4 atoms): 9 to 25 s each on 4 vCPUs (Intel Xeon).", "PBE0-D3(BJ) relaxations and vibrations, in the DFT code, 2 runs (2 to 4 atoms): 20 to 234 s each on 4 vCPUs (AMD EPYC).", "single points in four functionals, with PBE0's charges and bond orders, in the DFT code, 2 runs (2 to 4 atoms): 10 to 54 s each on 4 vCPUs (AMD EPYC).", "CCSD(T) in a triple-zeta basis, and MP2 in a quadruple-zeta one, in the DFT code (4 atoms): 22 s on 8 vCPUs (AMD EPYC).", "CCSD(T) in a triple-zeta basis, and MP2 in a quadruple-zeta one, in the DFT code (2 atoms): 4 s on 4 vCPUs (AMD EPYC)."]}